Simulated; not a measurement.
{"formula": "LiH", "space_group": "Fm-3m", "property": "the gap in a hybrid that is tuned to an exact condition in this crystal", "method": {"name": "an optimally tuned hybrid, starting from the crystal as relaxed in r²SCAN", "program": "Our DFT code; Quantum ESPRESSO 7.5 and the patched development version 8.0dev_s227 for the tuning; Wannier90 4.0.3", "run_in": "an optimally tuned hybrid", "in_general": "It is a PBE-based variant of Wing et al.'s hybrid (arXiv:2012.03278). Exact exchange has a share 1/ε∞ at long range. At short range it is tuned until removing an electron from a valence Wannier function costs its level's depth. Elements beyond Ni bring spin–orbit coupling. On 16 simple solids' measured cells, ours missed measured gaps by 0.13 eV on average, 0.4 at worst, allowing for omitted zero-point motion. Quantum ESPRESSO gives the energies, Wannier90 the function, pydefect the images' term and our DFT code the bands. Our own scripts find the share and the function's level and spread, and take spin–orbit coupling and off-mesh edges from a simpler hybrid.", "caveats": ["With r²SCAN's permittivity in place of a hybrid's, this version's gaps lay 0.1 eV under the published method's on average in 16 solids, and 0.3 eV under at most."]}, "notes": ["The crystal as relaxed in r²SCAN was calculated, with no atom moved, in a hybrid based on PBE whose share of exact exchange changes smoothly with the distance between electrons, from one value to another, and is half-way at 1.3 Å. That distance, set by a range parameter of 0.2 per bohr, is held fixed. Quantum ESPRESSO and Wannier90 tuned the share, and our DFT code gave the bands.", "The share at short range was tuned on a Wannier function of the topmost isolated valence bands (1 per formula unit), the one whose mean level was highest in a first trial. Its centre is at H, and its spread is 1.39 Å²."], "structure": {"cell": {"a": 4.006}, "sites": [["Li", "4a", 0, 0, 0], ["H", "4b", 0.5, 0.5, 0.5]], "relaxed_in": "r²SCAN", "starting_structure": "a measured one, of the deuterated compound, from the Crystallography Open Database"}, "values": {"band_gap_by_the_optimally_tuned_hybrid_in_eV": 5.12, "excess_of_the_least_direct_gap_over_the_band_gap_by_the_optimally_tuned_hybrid_in_eV": 0, "tuned_share_of_exact_exchange_at_short_range_in_%": 41.7, "spread_of_the_Wannier_function_that_it's_tuned_on_in_Å²": 1.39}, "notes_on_the_results": {"notes": ["At long range the share is 25.7%, the inverse of the electronic permittivity, which by perturbation theory in r²SCAN is 3.89.", "In exact theory, taking an electron out of the highest filled level costs just that level's depth. A solid's bands are too spread out to show whether a hybrid obeys this, so it is asked of the function. In a cell of 54 atoms, with 0.71 eV added for the hole's periodic images, taking the electron out cost 0.28 eV more than the depth at a share of 30%, and 0.06 eV more than the depth at a share of 39%. A straight line through those gives the tuned share, 41.7%. An error of a tenth in the images' term would move that by 3.0 points.", "Band gap in the tuned hybrid, without spin–orbit coupling: 5.12 eV, direct, at X."]}, "run_times": {"this_calculation": ["Our DFT code, r²SCAN DFPT permittivity and Born charges with their ground state (2 atoms, 8×8×8 k-mesh, 10×10×10 k-mesh for the field's response in a reduced basis): 4 s on 4 vCPUs (Intel Xeon).", "pydefect, image-charge correction: 2 s on 4 vCPUs (AMD EPYC).", "Our DFT code, PBE-based global hybrid single point with band energies (2 atoms, 7×7×7 k-mesh, bands at 2 k-points): 3 s on 16 vCPUs (AMD EPYC).", "Our DFT code, range-separated hybrid single point (2 atoms, 7×7×7 k-mesh): 7 s on 16 vCPUs (Intel Xeon)."]}}